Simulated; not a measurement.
{"formula": "SrO2", "space_group": "C2/c", "property": "electric field gradients and quadrupole couplings", "method": {"name": "r²SCAN", "program": "dft", "known_error": "In our tests on 74 crystals, 83 quadrupole couplings of various elements lay typically 10% from the measured ones, and within 25% four times in five, though small ones can be far off."}, "notes": ["The gradients are for atoms at rest. Vzz is the tensor's principal value of largest size. A coupling is the size of eQVzz/h, for the isotope's tabulated quadrupole moment Q (Stone, IAEA, INDC(NDS)-0833, 2021).", "The remaining notes are on the crystal's structure and ground state.", "The gap in r²SCAN is typically 20 to 30% too narrow, by our tests."], "structure": {"cell": {"a": 7.241, "b": 3.811, "c": 7.443, "beta": 118.89}, "sites": [["Sr", "4e", 0, 0.1621, 0.25], ["O", "8f", 0.2347, 0.1639, 0.082]], "relaxed_in": "r²SCAN", "starting_structure": "a calculated one from the Open Quantum Materials Database"}, "values": {"sites": {"Sr": {"Vzz_1e21_V_per_m2": 1.75, "asymmetry": 0.71, "isotope": "87Sr", "quadrupole_coupling_size_MHz": 12.9, "highest_NQR_line_MHz": 2.06}, "O": {"Vzz_1e21_V_per_m2": 29.8, "asymmetry": 0.08, "Vzz_axis": "towards a neighbouring O", "isotope": "17O", "quadrupole_coupling_size_MHz": 18.5, "highest_NQR_line_MHz": 5.53}}}, "ground_state": {"method": "r²SCAN", "program": "dft", "energy_above_hull_meV_per_atom": 6, "magnetic_order": "none"}, "notes_on_the_results": {"notes": ["Among the atoms of O, Vzz lies along 2 different directions.", "By Löwdin's projections, O's p orbital along the axis of Vzz holds 1.04 electrons, and the two across it 1.81 each on average. These counts move charge from anions to cations, so they compare only between sites with like neighbours, and to about 0.03 electron. In our tests such counts followed large changes of a gradient, but not always those of about 10%.", "The remaining notes are on the crystal's structure and ground state.", "The crystal lies 6 meV per atom above another structure of this formula, one from OQMD in space group C2/c too but with its atoms arranged differently."]}, "run_times": {"this_property": ["r²SCAN single point with electric field gradients (6 atoms, 450 k-points): 7 s on 4 vCPUs (AMD EPYC).", "r²SCAN single point (6 atoms, 450 k-points): 8 s on 4 vCPUs (AMD EPYC).", "Together these used 60 vCPU-seconds."]}}